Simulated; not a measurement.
{"formula": "MgPt3", "space_group": "I4/mmm", "property": "Bader charges", "method": {"name": "r²SCAN, with Bader's analysis of the density", "program": "our DFT code", "known_error": "In our tests on over 100 crystals, our DFT code's and VASP's mean charges of an element differed by 0.01 e in the median, and by about 0.3 e at most, in perchlorates, where our DFT code's match a calculation with all the electrons."}, "notes": ["Sites are numbered by element in the order of the structure's list, and are given only where an element's atoms differ by 0.05 e or more.", "A Bader charge is not an oxidation state: in a salt it's usually smaller, and in an alloy it also counts how the atoms share the space.", "Our own script averages the atoms' charges, and gives any maximum of the density on a bond between two like atoms of a non-metal or metalloid to those atoms.", "Electrons between the atoms, as in an electride, count as an atom's unless the density has a maximum there.", "The values leave out spin–orbit coupling."], "values": {"mean_charges_e": {"Mg": 1.66, "Pt": -0.55}, "charges_of_unlike_sites_e": {"Pt1": -0.54, "Pt2": -0.59, "Pt3": -0.52}, "mean_basin_volumes_Å3": {"Mg": 4.9, "Pt": 18.7}}, "structure": {"cell": {"a": 3.953, "c": 15.592}, "sites": [["Mg", "4e", 0, 0, 0.1231], ["Pt", "4c", 0, 0.5, 0], ["Pt", "4d", 0, 0.5, 0.25], ["Pt", "4e", 0, 0, 0.3758]], "relaxed_in": "r²SCAN", "starting_structure": "a calculated one from the Alexandria database"}, "ground_state": {"method": "r²SCAN", "program": "our DFT code", "energy_above_hull_meV_per_atom": 26, "magnetic_order": "none"}, "notes_on_the_results": {"notes": ["The remaining notes are on the crystal's structure and ground state.", "The crystal lies 26 meV per atom above another structure of this formula, one from the Materials Project in space group Pm-3m."]}, "run_times": {"this_property": ["Our DFT code, r²SCAN single point with Bader charges (8 atoms, 800 k-points): 38 s on 4 vCPUs (Intel Xeon)."]}}